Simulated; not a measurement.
{"formula": "NaTlCdCl6", "space_group": "P-31c", "property": "relaxed structure and formation energy", "method": {"name": "r²SCAN+rVV10", "program": "our DFT code"}, "notes": ["A learned potential took the relaxation's first steps, and DFT finished it. No distortion of lower symmetry was looked for, except any that an order of spins or orbitals brings, so the crystal may be unstable against one.", "The values with spin–orbit coupling rest on a further run, with no atom moved. All the others leave it out. In our tests on six compounds, our DFT code and VASP differed by 0.01 eV per atom on average in the coupling's effect on the formation energy.", "The hull is built from a list of measured and predicted phases of these elements, in the same method. Most of those were relaxed by a learned potential and then loosely by DFT, which in a few left the potential's cell as it was.", "Without spin–orbit coupling, which lowers free atoms of Tl, Pb, Bi and Po, the cohesive energy is too high.", "The formation energy is relative to bcc Na, hcp Tl, hcp Cd and Cl₂ molecules.", "Our list of phases has no other structure of this formula, so none was compared.", "The gap of a halide in r²SCAN+rVV10 is typically 25 to 35% too narrow, by our tests."], "structure": {"cell": {"a": 6.64, "c": 12.101}, "sites": [["Na", "2b", 0, 0, 0], ["Tl", "2c", "1/3", "2/3", 0.25], ["Cd", "2d", "2/3", "1/3", 0.25], ["Cl", "12i", 0.0025, 0.3528, 0.1278]], "relaxed_in": "r²SCAN+rVV10", "before_relaxation": {"source": "a calculated one from the Alexandria database", "space_group": "P-31c", "cell": {"a": 6.78, "c": 12.547}, "sites": [["Na", "2b", 0, 0, 0], ["Tl", "2c", "1/3", "2/3", 0.25], ["Cd", "2d", "2/3", "1/3", 0.25], ["Cl", "12i", 0.003, 0.3569, 0.1306]]}}, "values": {"formation_energy_eV_per_atom": -1.377, "energy_above_hull_meV_per_atom": 0, "cohesive_energy_eV_per_atom": 2.79, "band_gap_eV": 2.8, "gap_is_direct": false, "least_direct_gap_eV": 2.82, "density_g_per_cm3": 3.97, "volume_Å3_per_atom": 25.67, "magnetic_order": "none", "formation_energy_with_spin_orbit_eV_per_atom": -1.366, "band_gap_with_spin_orbit_eV": 2.81, "least_direct_gap_with_spin_orbit_eV": 2.81, "dimensions_of_bonding": 3, "is_polar": false, "nearest_neighbours_Å": {"Tl–Cl": 2.6, "Cd–Cl": 2.62, "Na–Cl": 2.8}, "neighbours": {"Na": "6 Cl at 2.80 Å [NaCl₆ octahedron]", "Tl": "6 Cl at 2.60 Å [TlCl₆ octahedron, angles 86 to 92°]", "Cd": "6 Cl at 2.62 Å [CdCl₆ octahedron, angles 85 to 92°]", "Cl": "1 Tl at 2.60 Å, 1 Cd at 2.62 Å and 1 Na at 2.80 Å"}, "shortest_distances_of_other_pairs_Å": {"Tl–Cd": 3.83}, "lowest_mixture_of_other_formulas": [{"formula": "TlCl3", "space_group": "C2/m", "share_of_atoms": 0.444, "formation_energy_eV_per_atom": -0.939, "structure_is_from": "the Materials Project"}, {"formula": "CdCl2", "space_group": "R-3m", "share_of_atoms": 0.278, "formation_energy_eV_per_atom": -1.429, "structure_is_from": "the Materials Project"}, {"formula": "Na6CdCl8", "space_group": "Fm-3m", "share_of_atoms": 0.278, "formation_energy_eV_per_atom": -2.006, "structure_is_from": "the Materials Project"}], "energy_above_that_mixture_meV_per_atom": -5}, "notes_on_the_results": {"notes": ["Through its 6 Cl, Na shares corners with 6 Tl and 6 Cd. Through its 6 Cl, Tl shares edges with 3 Cd, and corners with 6 Na. Through its 6 Cl, Cd shares edges with 3 Tl, and corners with 6 Na.", "No moments survive from a start with parallel spins.", "The band gap is indirect, from a point near k = (0.33, −0.17, 0.33) to Γ. The least direct gap lies at Γ. Here k is in the reciprocal axes of the conventional cell."], "on_the_method": {"known_error": "On compounds with a large volume per atom in our tests, it missed measured formation enthalpies by 0.06 eV per atom and volumes by 1.7% on average. Its competing phases and elements may have used any of our builds. Put on one zero, their energies agreed within 0.13 meV per atom in nine of ten, but about one magnetic run in fifty ended in another state."}}, "run_times": {"relaxation_and_ground_state": ["The learned potential PET-MAD, first guess at the structure, which DFT may not use (18 atoms): 12 s on 4 vCPUs (Intel Xeon).", "Our DFT code, r²SCAN+rVV10 single point, 2 runs (18 atoms): 18 s (18 k-points) and 20 s (32 k-points, spin-polarised) on 4 vCPUs (Intel Xeon).", "Our DFT code, r²SCAN+rVV10 single point (18 atoms, 108 k-points): 9 s on 16 vCPUs (Intel Xeon).", "Our DFT code, r²SCAN+rVV10 relaxation (18 atoms, 32 k-points, 6 steps): 11 s on 16 vCPUs (Intel Xeon).", "Our DFT code, r²SCAN+rVV10 single point with band energies, 2 runs (18 atoms, 32 k-points): 12 s (bands at 31 k-points) and 12 s (bands at 16 k-points) on 16 vCPUs (Intel Xeon).", "Our DFT code, r²SCAN+rVV10+SOC single point with band energies (18 atoms, 18 k-points, bands at 11 k-points): 18 s on 16 vCPUs (Intel Xeon).", "Together these used 20 vCPU-minutes."]}}